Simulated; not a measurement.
{"formula": "HoScO2Se", "space_group": "P2_1/m", "property": "relaxed structure and formation energy", "method": {"name": "r²SCAN", "program": "our DFT code", "known_error": "On compounds of trivalent lanthanides with 4f in the core in our tests, it missed measured volumes by 1.5% and five formation enthalpies by 0.1 eV per atom on average. Its competing phases and elements may have used any of our builds. Put on one zero, their energies agreed within 0.13 meV per atom in nine of ten, but about one magnetic run in fifty ended in another state."}, "notes": ["A learned potential took the relaxation's first steps, and DFT finished it. No distortion of lower symmetry was looked for, except any that an order of spins or orbitals brings, so the crystal may be unstable against one.", "The hull is built from a list of measured and predicted phases of these elements, in the same method. Most of those were relaxed by a learned potential and then loosely by DFT, which in a few left the potential's cell as it was.", "A label such as O1 counts that element's sites, in the structure's order.", "Our list of phases has no other structure of this formula, so none was compared.", "Ho is calculated as trivalent, with its 4f electrons held in the core, so their moment and levels are left out. Its PAW file is pslibrary's, regenerated with an added f projector that was set by agreement with VASP.", "Holding 4f in the core leaves false steps in formation energy from one lanthanide to the next. In our tests against measurement, and relative to La₂O₃, the sesquioxides in plain r²SCAN are bound too weakly by 0.4 eV for each Pr, 0.25 for Nd and 0.1 for Sm, and too strongly by up to 0.1 for Tb to Er and 0.2 for Tm. Gd's and Lu's, with 4f in the valence, are 0.15 and 0.2 too weak on that scale. The steps are smaller in alloys. The energy above the hull mostly cancels these steps. A frozen 4f shell overstates the lanthanides' contraction. In our r²SCAN tests against measured cells, insulators' volumes were typically 2% too large with Pr or Nd and 1 to 2% too small with Dy to Tm, against 0.5% too large with Y, La or Lu.", "The gap in r²SCAN is usually too narrow, but the 4f levels that are left out, above all Pr's and Tb's, can really lie inside a wide gap, and make the real one narrower still."], "structure": {"cell": {"a": 6.332, "b": 3.913, "c": 7.283, "beta": 110.17}, "sites": [["Ho", "2e", 0.1867, 0.25, 0.4325], ["Sc", "2e", 0.1584, 0.25, 0.9253], ["O", "2e", 0.9719, 0.25, 0.1062], ["O", "2e", 0.9852, 0.25, 0.6317], ["Se", "2e", 0.5348, 0.25, 0.2554]], "relaxed_in": "r²SCAN", "before_relaxation": {"source": "a calculated one from the Alexandria database", "space_group": "P2_1/m", "cell": {"a": 6.386, "b": 3.945, "c": 7.335, "beta": 110.38}, "sites": [["Ho", "2e", 0.1872, 0.25, 0.4335], ["Sc", "2e", 0.1579, 0.25, 0.9259], ["O", "2e", 0.9715, 0.25, 0.1062], ["O", "2e", 0.9847, 0.25, 0.6313], ["Se", "2e", 0.5339, 0.25, 0.255]]}}, "values": {"formation_energy_eV_per_atom": -3.357, "energy_above_hull_meV_per_atom": 0, "band_gap_eV": 2.73, "gap_is_direct": false, "least_direct_gap_eV": 3.32, "density_g_per_cm3": 6.29, "volume_Å3_per_atom": 16.94, "magnetic_order_without_4f_moments": "none", "dimensions_of_bonding": 3, "is_polar": false, "nearest_neighbours_Å": {"Sc–O": 2.04, "Ho–O": 2.21, "Sc–Se": 2.74}, "neighbours": {"Ho": "4 O (2 at 2.21, 1 at 2.24 and 1 at 2.30 Å) and 3 Se (1 at 2.91 and 2 at 3.06 Å) [1 more Se at 3.88 Å]", "Sc": "4 O (1 at 2.04, 1 at 2.05 and 2 at 2.11 Å), 3 Se (1 at 2.74 and 2 at 3.33 Å) and 2 Sc at 3.25 Å", "O1": "3 Sc (1 at 2.05 and 2 at 2.11 Å) and 1 Ho at 2.30 Å", "O2": "1 Sc at 2.04 Å and 3 Ho (2 at 2.21 and 1 at 2.24 Å)", "Se": "3 Sc (1 at 2.74 and 2 at 3.33 Å) and 3 Ho (1 at 2.91 and 2 at 3.06 Å)"}, "shortest_distances_of_other_pairs_Å": {"Ho–Sc": 3.39, "Ho–Ho": 3.46}, "lowest_mixture_of_other_formulas": [{"formula": "Ho2O2Se", "space_group": "P-3m1", "share_of_atoms": 0.5, "formation_energy_eV_per_atom": -3.475, "structure_is_from": "the Materials Project"}, {"formula": "Sc2O3", "space_group": "Ia-3", "share_of_atoms": 0.333, "formation_energy_eV_per_atom": -3.857, "structure_is_from": "the Materials Project"}, {"formula": "Sc2Se3", "space_group": "Fddd", "share_of_atoms": 0.167, "formation_energy_eV_per_atom": -1.97, "structure_is_from": "the Materials Project"}], "energy_above_that_mixture_meV_per_atom": -5}, "notes_on_the_results": {"notes": ["Through its 4 O and 3 Se, Ho shares a face with 1 Sc, edges with 6 Ho and 3 Sc, and corners with 6 Sc. Through its 4 O and 3 Se, Sc shares a face with 1 Ho, edges with 3 Ho and 6 Sc, and corners with 6 Ho.", "The formation energy is relative to hcp Ho (taken without spin, though weak 5d moments would lower that metal by about 20 meV per atom in r²SCAN with 4f frozen), hcp Sc (ferromagnetic in r²SCAN, unlike the real metal; the moments lower that metal by about 40 meV per Sc atom), O₂ molecules and trigonal Se.", "No moments survive from a start with parallel spins.", "The band gap is indirect, from Γ to a point near k = (0.5, 0.45, −0.5). The least direct gap lies at the zone-boundary point k = (0.5, 0, 0). Here k is in the reciprocal axes of the conventional cell."]}, "run_times": {"relaxation_and_ground_state": ["The learned potential PET-OMat, first guess at the structure, which DFT may not use (10 atoms): 9 s on 4 vCPUs (AMD EPYC).", "Our DFT code, r²SCAN single point, 2 runs (10 atoms): 17 s (54 k-points, spin-polarised) and 17 s (210 k-points) on 4 vCPUs (Intel Xeon).", "Our DFT code, r²SCAN relaxation (10 atoms, 54 k-points, 6 steps): 15 s on 4 vCPUs (Intel Xeon).", "Our DFT code, r²SCAN single point with band energies (10 atoms, 54 k-points, bands at 135 k-points): 9 s on 16 vCPUs (Intel Xeon).", "Our DFT code, r²SCAN single point with band energies, 2 runs (10 atoms, 54 k-points): 20 s (bands at 38 k-points) and 28 s (bands at 19 k-points) on 4 vCPUs (Intel Xeon).", "Together these used 9.5 vCPU-minutes."]}}